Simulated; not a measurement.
{"formula": "Mg2ZnAl", "space_group": "Amm2", "property": "optical response and colour of a metal", "method": {"name": "r²SCAN", "program": "dft", "known_error": "In our tests on 21 metals, its reflectance near 633 nm missed the measured one by 4 percentage points in the median, but by 19 to 28 in copper, TiN and AuAl₂, and in an earlier test by 38 in VN."}, "notes": ["The spectrum is that of independent particles, without local fields or spin–orbit coupling. The free electrons' damping isn't calculated, but taken as 0.1 eV. The transitions between bands are smeared by 0.1 eV, and their lifetimes, which would smooth peaks and dips, are left out.", "A reflectance is a flat surface's at normal incidence, and the colour is that of its mirror reflection in daylight. They and ε are means over polarisations. The film is free-standing and has that mean ε, and the sunlight is AM1.5G. The sphere is far smaller than the wavelength, and a value for a range is a mean over photon energy.", "The lowest plasmon is taken as the first energy at which ε₁ rises through zero with an ε₂ under 2, or under 5 if that zero is sharp. The strongest peak of energy loss can lie far higher. Over 8 eV ε₁ often grazes zero, so the plasmon can be many eV wide, and another zero could have counted. Its energy hasn't been tested against measurement."], "structure": {"cell": {"a": 4.353, "b": 3.196, "c": 10.716}, "sites": [["Mg", "2a", 0, 0, 0], ["Mg", "2b", 0.5, 0, 0.3332], ["Zn", "2a", 0, 0, 0.7367], ["Al", "2b", 0.5, 0, 0.603]], "relaxed_in": "r²SCAN", "starting_structure": "a calculated one from the Alexandria database"}, "values": {"unscreened_plasma_energy_of_free_electrons_eV": 7.66, "least_unscreened_plasma_energy_over_polarisations_eV": 6.66, "polarisation_of_plasmon_and_onset": "along b", "lowest_plasmon_eV": 12.56, "interband_onset_eV": null, "reflectance_percent": {"450 nm": 82, "550 nm": 83, "633 nm": 80, "650 nm": 79}, "permittivity_at_633_nm": {"ε1": -32, "ε2": 35}, "interband_ε2": {"0.5 eV": 43, "0.75 eV": 28, "1 eV": 32, "1.25 eV": 55, "1.5 eV": 47, "2 eV": 32, "3 eV": 8.1, "5 eV": 1.5}, "plasmonic_quality_−ε1/ε2_at_633_nm": 0.91, "colour_CIELAB": {"L*": 93, "a*": -1, "b*": 0, "C*": 1}, "sunlight_absorbed_by_an_opaque_piece_percent": 20, "daylight_through_a_10_nm_film_percent": 11, "width_of_hyperbolic_range_eV": 0.0, "absorption_of_a_small_sphere_in_water_um2_per_um3": {"400 to 700 nm": 6.2, "700 to 1350 nm": 2.3}, "mean_interband_ε2_from_800_to_2500_nm": 40}, "ground_state": {"method": "r²SCAN", "program": "dft", "energy_above_hull_meV_per_atom": 43, "magnetic_order": "none"}, "notes_on_the_results": {"notes": ["The free electrons' plasma energy is 7.66 eV (7.2 along a, 8.9 along b and 6.7 along c). The plasmon is given for light polarised along b, where the crystal conducts best. With the transitions between bands, the lowest plasmon lies at 12.56 eV, where that polarisation's ε₁ rises through zero and ε₂, with the free electrons' part, is 0.19.", "Up to 8 eV, the mean ε₂ of the transitions between bands has a local peak of 58 at 1.3 eV. For light polarised along b, the ε₂ of the transitions between bands is already over 1 at 0.3 eV, the lowest energy that is looked at, so no onset is given. A clear window, in which it stays under 1 just above the plasmon, is looked for only where the plasmon lies under 5 eV.", "At 633 nm, depending on the polarisation, it reflects 78% along a, 82% along b and 80% along c, a contrast of 4 points.", "The absorption of a small sphere of it in water has no strong, clear peak between 0.5 and 5 eV, but rises to 98 μm² per μm³ by 5 eV. The sphere's plasmon needs ε₁ near −3.5 and a small ε₂.", "From 0.98 eV to 1.37 eV, ε₁ is negative for one polarisation and positive for another. But to count as hyperbolic it has to be larger in size than ε₂ in both, and no such range is 0.05 eV wide. Within that stretch it comes nearest at 1.12 eV, where ε is −3.6 + 52i along a, −49 + 50i along b and 22 + 39i along c."]}, "run_times": {"this_property": ["r²SCAN single point with independent-particle optics (4 atoms, 750 k-points, 42 bands, k·p interpolation between the k-points): 43 s on 4 vCPUs (AMD EPYC)."]}}